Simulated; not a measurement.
{"formula": "Na3AlF6", "space_group": "Immm", "property": "effective masses", "method": {"name": "r²SCAN without spin–orbit coupling or phonons, as the bare bands' conductivity masses, averaged over each edge's carriers at 300 K", "program": "The DFT code and BoltzTraP2 26.3.1", "known_error": "We have no test on bands as narrow as its holes', whose masses depend strongly on the functional, and whose real carriers often hop as small polarons, while in our tests the electrons' masses of 12 semiconductors were 8% off HSE06's."}, "notes": ["A carrier's mass is the harmonic mean over directions.", "The distance to the next band is the least at one k-point, among the states within 0.1 eV of the edge.", "The remaining notes are on the crystal's structure and ground state.", "A real form can lie above another if it is made at high pressure or temperature. DFT can also misrank two forms, as r²SCAN puts rutile above anatase, and hcp Co above bcc.", "The gap of a halide in r²SCAN is typically 25 to 35% too narrow, by our tests."], "values": {"electron_mass_mₑ": 0.6, "electron_masses_by_direction_mₑ": {"along b": 0.59, "along c": 0.6, "along a": 0.6}, "electron_density_of_states_mass_mₑ": 0.59, "effective_density_of_conduction_states_at_300_K_per_cm3": 1.1e+19, "conduction_bottom_at": "Γ", "distance_to_the_next_conduction_band_eV": 4.28, "hole_mass_mₑ": 4.8, "hole_masses_by_direction_mₑ": {"along c": 3.7, "along a": 5.0, "along b": 6.3}, "hole_density_of_states_mass_mₑ": 12, "effective_density_of_valence_states_at_300_K_per_cm3": 1.1e+21, "valence_top_at": "Γ", "distance_to_the_next_valence_band_eV": 0.0}, "structure": {"cell": {"a": 5.445, "b": 5.711, "c": 7.905}, "sites": [["Na", "2a", 0, 0, 0], ["Na", "4j", 0.5, 0, 0.281], ["Al", "2c", 0.5, 0.5, 0], ["F", "4i", 0, 0, 0.2726], ["F", "8n", 0.2633, 0.281, 0]], "relaxed_in": "r²SCAN", "starting_structure": "a calculated one from the Materials Project"}, "ground_state": {"method": "r²SCAN", "program": "dft", "energy_above_hull_meV_per_atom": 68, "magnetic_order": "none"}, "notes_on_the_results": {"notes": ["The remaining notes are on the crystal's structure and ground state.", "The crystal lies 68 meV per atom above another structure of this formula, a measured one (COD 9012281) in space group P2_1/c."]}, "run_times": {"this_property": ["r²SCAN single point with band energies, 2 runs (10 atoms, 72 k-points): 9 s (bands at 77 k-points) and 14 s (bands at 171 k-points) on 4 vCPUs (AMD EPYC).", "r²SCAN single point with band energies, 3 runs (10 atoms, 72 k-points): from 5 s (bands at 292 k-points) to 8 s (bands at 320 k-points) on 16 vCPUs (AMD EPYC), summing to 21 s.", "BoltzTraP2, band interpolation and Boltzmann transport (10 atoms, 4 bands, 508 irreducible k-points): 8 s on 4 vCPUs (AMD EPYC).", "Together these used 7.7 vCPU-minutes."]}}